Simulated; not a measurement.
{"formula": "La4Ir", "space_group": "Cmce", "property": "electric field gradients and quadrupole couplings", "method": {"name": "r²SCAN", "program": "dft", "known_error": "These runs use the DFT code's usual PAW data, as the ground state did."}, "notes": ["The gradients are for atoms at rest. Vzz is the tensor's principal value of largest size. A coupling is the size of eQVzz/h, for the isotope's tabulated quadrupole moment Q (Stone, IAEA, INDC(NDS)-0833, 2021). A site's number counts its element's sites in the structure's order.", "Spin–orbit coupling is left out, which can move the gradients at and beside Ir. In our tests it moved some heavy elements' by next to nothing, and Bi's in Bi₂Se₃ by over half.", "The gradients are those of the magnetic state, whose order, uneven filling of the orbitals or slight distortion can give a site a gradient or an asymmetry that the structure's symmetry forbids. Where it makes a site's atoms differ, the largest is given. An NQR line leaves out the hyperfine field of that order, which would split it.", "The remaining notes are on the crystal's structure and ground state.", "r²SCAN can give a metal moments that are too large, or that the real one lacks, and can choose the wrong order."], "caution": "Some of these results are doubtful; see the notes after them.", "values": {"sites": {"La1": {"Vzz_1e21_V_per_m2": -8.21, "asymmetry": 0.24, "isotope": "139La", "quadrupole_coupling_size_MHz": 40.9, "highest_NQR_line_MHz": 8.71}, "La2": {"Vzz_1e21_V_per_m2": 3.83, "asymmetry": 0.75, "isotope": "139La", "quadrupole_coupling_size_MHz": 19.1, "highest_NQR_line_MHz": 3.84}, "Ir": {"Vzz_1e21_V_per_m2": 6.13, "asymmetry": 0.5, "Vzz_axis": "at 45° to its shortest bond (to La)", "isotope": "191Ir", "quadrupole_coupling_size_MHz": 121, "highest_NQR_line_MHz": 63.0}}}, "structure": {"cell": {"a": 8.062, "b": 13.48, "c": 6.639}, "sites": [["La", "8e", 0.25, 0.0887, 0.25], ["La", "8f", 0, 0.1711, 0.74], ["Ir", "4a", 0, 0, 0]], "relaxed_in": "r²SCAN", "starting_structure": "a calculated one from the Alexandria database"}, "ground_state": {"method": "r²SCAN", "program": "dft", "energy_above_hull_meV_per_atom": null, "magnetic_order": "ferromagnetic", "kind_of_order_is_decided_in_this_method": false}, "notes_on_the_results": {"notes": ["By Löwdin's projections in the DFT code, Ir's d orbitals hold 8.06 electrons, and dxy + dx²−y² − (dxz + dyz)/2 − dz² is −0.02, with z along the axis of Vzz. These counts move charge from anions to cations, so they compare only between sites with like neighbours, and to about 0.03 electron. A positive imbalance makes Vzz more positive, but uneven p orbitals, which aren't counted, often outweigh it.", "The gradient at Ir is less sure than the known error says.", "At La1 and La2, a coarser mesh of k-points may change the gradient by up to a quarter, or by 0.04 × 10²¹ V/m² where it is small.", "The remaining notes are on the crystal's structure and ground state.", "We don't give the energy above the hull, which is in doubt."]}, "run_times": {"this_property": ["r²SCAN single point with electric field gradients (10 atoms, 1,152 k-points, spin-polarised): 7.6 min on 16 vCPUs (Intel Xeon).", "r²SCAN single point with electric field gradients on a coarser k-mesh as a check (10 atoms, 512 k-points, spin-polarised): 4.3 min on 16 vCPUs (Intel Xeon).", "r²SCAN single point (10 atoms, 240 k-points, spin-polarised): 82 s on 16 vCPUs (Intel Xeon).", "Together these used 3.5 vCPU-hours."]}}